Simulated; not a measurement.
{"formula": "BeAl2O4", "space_group": "Pnma", "property": "the electronic and static permittivities, Born charges and optical vibrations at Γ", "method": {"name": "the dielectric response, starting from the crystal as relaxed in PBEsol", "program": "our DFT code", "run_in": "PBEsol", "as_run": ["Our DFT code calculated the response to a field and the vibrations at Γ by perturbation theory in PBEsol, for the relaxed crystal."], "by_quantity": ["birefringence: PBEsol, of the electrons alone, at long wavelengths; in size", "refractive index: PBEsol, of the electrons alone, at long wavelengths"], "in_general": "Perturbation theory gives the electronic permittivity and, except in most magnets, the Born charges. Where it can't take the ground state's functional, another stands in. Harmonic vibrations give the ions' part. Against measurements, r²SCAN's electronic permittivity was typically 5% off (HSE06's 2%), at worst 31% high or 66% low, and the top frequency 3%. Across 120 crystals, r²SCAN's static permittivity was typically 4% off below 20, and 21% above. Our DFT code gives the electrons' response and force constants. A repeat uses VASP. Our own scripts take slopes where runs give only forces or Berry phases, impose symmetry and sum rules, find the modes, and apply Gonze and Lee's formulas."}, "notes": ["Our DFT code calculated the response to a field and the vibrations at Γ by perturbation theory in PBEsol, for the relaxed crystal."], "values": {"electronic_permittivity": 3.2, "static_permittivity": 9.1, "refractive_index": 1.788, "birefringence": 0.009, "lowest_optical_vibration_at_Γ_in_cm⁻¹": 157, "highest_vibration_at_Γ_without_the_longitudinal_shift_in_cm⁻¹": 957, "highest_vibration_at_Γ_with_the_longitudinal_shift_in_cm⁻¹": 1072}, "structure": {"cell": {"a": 9.422, "b": 5.486, "c": 4.433}, "sites": [["Be", "4c", 0.0925, 0.25, 0.4326], ["Al", "4a", 0, 0, 0], ["Al", "4c", 0.2725, 0.25, 0.9948], ["O", "4c", 0.0904, 0.25, 0.7866], ["O", "4c", 0.4334, 0.25, 0.2405], ["O", "8d", 0.1635, 0.0158, 0.2566]], "relaxed_in": "PBEsol", "starting_structure": "a measured one from the Crystallography Open Database"}, "notes_on_the_results": {"notes": ["Electronic permittivity ε∞, with the ions held: 3.19 along a, 3.21 along b and 3.18 along c, with a mean of 3.20. Well below the gap and above the vibrations, the mean gives a refractive index of 1.788, and the birefringence is 0.009.", "Born charges in e, as means over directions: Be +1.75 (principal values +1.60, +1.69 and +1.96), Al1 +2.84 (principal values +2.66, +2.70 and +3.16), Al2 +3.05, O1 −1.91 (principal values −2.18, −1.78 and −1.78), O2 −1.91 (principal values −2.21, −1.79 and −1.74), O3 −1.91 (principal values −2.21, −1.80 and −1.72).", "Static permittivity, with the ions free and the cell held: 9.55 along a, 9.32 along b and 8.50 along c, with a mean of 9.12. Of the 5.93 that the ions add to the mean, 0.84 comes from the vibration at 487 cm⁻¹ (kinetic energy 63% Al, 26% O and 10% Be), 0.63 from that at 415 cm⁻¹ (54% Al, 30% O and 15% Be) and 0.58 from that at 506 cm⁻¹ (74% O and 25% Al). The lowest vibration that adds 0.1 or more is at 344 cm⁻¹ (78% Al and 18% O), and adds 0.16. The polar vibrations' mean frequency, weighted by what each adds and taken over inverse squares, is 474 cm⁻¹.", "Optical vibrations at Γ, without the longitudinal shift, run from 157 to 957 cm⁻¹, and number 81. The lowest one's kinetic energy is 49% Al and 44% O, and the highest one's 78% Be and 17% O. With the field that a long polar wave brings, the highest frequency in any direction is 1072 cm⁻¹, and that vibration's kinetic energy is 61% Be and 33% O."]}, "run_times": {"this_calculation": ["Our DFT code, PBEsol DFPT Γ-point phonons, permittivity and Born charges with their ground state (28 atoms, 48 k-points): 97 s on 16 vCPUs (AMD EPYC)."]}}